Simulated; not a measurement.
{"formula": "HgCd7Te8", "space_group": "F-43m", "property": "point defect", "of": {"defect": "Te on Hg's site"}, "method": {"name": "r²SCAN+rVV10 supercell at one k-point, searched from several starting structures in PBEsol, corrected for its size, and set against HSE06's band edges, with the energies of the states that are stable or nearly so from a larger supercell of 128 atoms", "program": "VASP 6.6.1, with our DFT code for the band edges and the permittivity, and pydefect 0.10.1 for the correction", "known_error": "This sort of defect wasn't checked systematically, but donors' levels deeper than 0.1 eV were 0.4 eV from measured ones on average, and anion vacancies' 0.6 eV; formation energies were 0.5 eV off for Schottky and Frenkel pairs, nearly all in halides, and a like calculation of neutral oxygen vacancies was 0.8 eV off; those tests had no larger supercell."}, "notes": ["Charges from +4 to 0 were calculated, in a supercell of 64 atoms whose images lie 13.0 Å apart. There, at one mean-value k-point, away from Γ, VASP relaxed 19 defect structures with PBEsol, and then, with r²SCAN+rVV10, the best at each charge that the defect held. A relaxation stops, often at its first step in the second functional, once it is predicted to gain under 4 meV more in the first or 8 meV in the second, and that gain is counted. One that runs out of steps may have up to 50 meV left. The size correction (after Kumagai and Oba) uses a static permittivity of 11.7.", "The remaining notes are on the crystal's structure and ground state.", "Without spin–orbit coupling, a narrow gap in r²SCAN+rVV10 of a compound of Sb, Te, Hg or Tl can be too wide as well as too narrow.", "With spin–orbit coupling a gap in r²SCAN+rVV10 is usually too narrow, so it needn't be nearer the real one than the gap without."], "caution": "Some of these results are doubtful; see the notes after them.", "structure": {"cell": {"a": 13.037}, "sites": [["Hg", "4a", 0, 0, 0], ["Cd", "4b", 0.5, 0.5, 0.5], ["Cd", "24g", 0.0003, 0.25, 0.25], ["Te", "16e", 0.375, 0.375, 0.375], ["Te", "16e", 0.8747, 0.8747, 0.8747]], "relaxed_in": "r²SCAN+rVV10", "starting_structure": "an ordered model of a disordered alloy, made by putting other elements into a structure from the Materials Project or the Crystallography Open Database and relaxing it with the learned potential PET-OMat"}, "values": {"host_band_gap_eV": 1.28, "stable_charges": [2, 1, 0], "further_charges_may_be_stable": true, "transition_levels": [{"charges": "+2/+1", "above_valence_band_eV": 0.17, "below_conduction_band_eV": 1.11}, {"charges": "+1/0", "above_valence_band_eV": 0.4, "below_conduction_band_eV": 0.88}], "formation_energy_with_fermi_level_at_valence_band_top_eV": {"+2": 0.87, "+1": 1.04, "0": 1.44}, "formation_energy_with_fermi_level_in_mid_gap_eV": 1.44, "growth_for_these_energies": {"favours_the_defect": "most", "chemical_potentials_from_elements_at_0_K_eV": {"Te": 0.0, "Hg": -0.32}, "in_equilibrium_with": ["elemental Te", "solid HgTe from the Materials Project"]}, "opposite_growth": {"chemical_potentials_from_elements_at_0_K_eV": {"Te": -0.32, "Hg": 0.0}, "in_equilibrium_with": ["elemental Hg", "solid HgTe from the Materials Project"], "adds_to_formation_energy_eV": 0.65}, "unpaired_electrons": {"+2": 0, "+1": 1, "0": 0}, "capture_of_a_carrier": {"charge_before": 1, "captures": "electron", "zero_phonon_line_eV": 0.88, "relaxation_energy_eV": 0.34, "mean_phonon_energy_meV": 14, "huang_rhys_factor": 24.4, "classical_barrier_to_nonradiative_capture_eV": 0.22, "emission_peak_if_radiative_eV": 0.54, "emission_width_at_300_K_eV": 0.31}}, "ground_state": {"method": "r²SCAN+rVV10", "program": "our DFT code", "energy_above_hull_meV_per_atom": 2, "magnetic_order": "none"}, "notes_on_the_results": {"notes": ["Aligned by the mean electrostatic potential, HSE06's valence-band top lies 0.22 eV below r²SCAN+rVV10's, and its conduction-band bottom 0.21 eV above r²SCAN+rVV10's, whose gap is 0.85 eV with the supercell's settings. These values leave out spin–orbit coupling, which narrows the ground state's gap by 0.25 eV. Unless it is said below, a deep level stays put while those edges move, so its depth changes by that edge's shift.", "With r²SCAN+rVV10, VASP also relaxed the states that are stable or nearly so in a larger supercell, of 128 atoms whose images lie 18.4 Å apart, and corrected them likewise. That changed their energies by +0.04 eV at +2, +0.13 eV at +1 and +0.06 eV at 0. The results include those changes, while the structures, the relaxation that follows a capture and any other state's energy are the first cell's. Counting from the valence-band top, the first cell alone gave (+2/+1) at 0.08 eV; (+1/0) at 0.48 eV.", "At a charge of +2, it has 4 Te at 2.86 to 3.01 Å, where Hg had 4 Te at 2.83 Å. At a charge of +1, with one unpaired electron and 81% of the atoms' spin on two Te, it has 4 Te at 2.95 to 3.41 Å, where Hg had 4 Te at 2.83 Å, and lies 0.8 Å off the site. At a charge of 0, it has 3 Te at 2.95 Å, where Hg had 4 Te at 2.83 Å (of which 1 Te is now 3.80 Å away), and lies 1.2 Å off the site.", "These energies put the crystal 2 meV per atom above its competing phases of other formulas, which is within the functional's error, so it is taken as level with them, which narrows the chemical potentials' range or fixes them.", "At a charge of +1 the defect can capture an electron from the conduction-band bottom, which frees 0.88 eV. The atoms then move, by 6.1 amu^½ Å in mass-weighted distance, and give 0.34 eV to phonons, so the emission peaks at 0.54 eV. Of that relaxation, 0.05 eV is the correction for the cell's size, mostly for the ions' polarisation beyond it. The motion and its forces are only those within the cell. By the forces that set off that motion, the phonons' mean energy is 14 meV, and so the Huang–Rhys factor is 24. That makes the band 0.16 eV wide at half its height in the cold, and 0.31 eV at 300 K. The two states' parabolas cross 0.22 eV up, which is the classical barrier to capture without light. Any error in HSE06's gap passes into these energies. Stiff modes rule the phonons' mean energy, so the Huang–Rhys factor is a lower bound. In our tests in GaN, this method's emission peaks were 0.15 to 0.9 eV too low.", "No run was made at a negative charge, since the search stops where PBEsol shows no level of the defect's own for more electrons, so such a state isn't ruled out. That near the valence-band top, and at so high a charge, (+2/+1) may not lie in the gap at all, given the error of the correction for the cell's size.", "The level (+2/+1) lies inside r²SCAN's own valence band, and would leave the gap if it moved with that edge to HSE06's. The charge +1 is stable by only 0.11 eV, which is within this method's error, so it may not be stable at all. Only the nearest neighbours are listed, so longer bonds may be left out.", "The remaining notes are on the crystal's structure and ground state.", "The ground state's band edges weren't searched for again with spin–orbit coupling, so its gap with that may be too wide."]}, "run_times": {"this_property": ["Our DFT code, r²SCAN single point, 2 runs (16 atoms): 5 s (16 k-points) and 16 s (4×4×4 k-mesh) on 4 vCPUs (AMD EPYC).", "Our DFT code, r²SCAN single point with band energies (16 atoms, 4×4×4 k-mesh, bands at 20 k-points): 15 s on 16 vCPUs (AMD EPYC).", "Our DFT code, r²SCAN single point with band energies, 2 runs (16 atoms, 4×4×4 k-mesh): 23 s (bands at 2 k-points) and 26 s (bands at 4 k-points) on 4 vCPUs (AMD EPYC).", "Our DFT code, HSE06 single point with band energies (16 atoms, 3×3×3 k-mesh, bands at 1 k-point): 93 s on 16 vCPUs (AMD EPYC).", "Our DFT code, r²SCAN DFPT Γ-point phonons, permittivity and Born charges with their ground state (16 atoms, 4×4×4 k-mesh, further k-points of its own for the field's response): 3.0 min on 16 vCPUs (AMD EPYC).", "pydefect, finite-size charge corrections, 19 runs: 2 to 3 s each on 4 vCPUs, summing to 42 s.", "Its runs, timed or not, include those on the perfect crystal, and any on an element, but not those behind its hull of competing phases."]}}